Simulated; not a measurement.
{"formula": "CsPt4O8", "space_group": "R-3m", "property": "plasma frequency and Fermi velocity", "method": {"name": "r²SCAN", "program": "The DFT code and BoltzTraP2 26.3.1", "known_error": "In our tests on 28 metals, its plasma frequencies missed the measured ones by 13% in the median and were mostly too high, most of all in the magnets Fe and FeSn, at 1.7 and 2.6 times the measured."}, "notes": ["BoltzTraP2 interpolated the bands from 264 irreducible k-points. The sums over the Fermi surface are at 300 K, without spin–orbit coupling. The plasma frequency is Drude's, unscreened. All electrons are taken to have one mean free path λ, which isn't calculated. Correlations that make electrons heavier are left out.", "These are the figures of the magnetic order that is given, and can change much with that order.", "The remaining notes are on the crystal's structure and ground state.", "Without a U, r²SCAN can turn an insulating oxide or halide with moments into a metal.", "r²SCAN can give a metal moments that are too large, or that the real one lacks, and can choose the wrong order."], "caution": "The crystal's structure or ground state is in some doubt; see the notes after the results.", "values": {"plasma_frequency_eV": 0.48, "rms_fermi_velocity_1e5_m_per_s": 0.55, "resistivity_times_mean_free_path_1e-16_ohm_m2": 134, "lowest_plasma_frequency_eV": 0.21, "highest_plasma_frequency_eV": 0.57, "resistivity_times_mean_free_path_along_best_axis_1e-16_ohm_m2": 100, "resistivity_times_mean_free_path_along_worst_axis_1e-16_ohm_m2": 406, "spin_polarisation_of_current_percent": 100}, "structure": {"cell": {"a": 6.313, "c": 20.982}, "sites": [["Cs", "3a", 0, 0, 0], ["Pt", "3b", 0, 0, 0.5], ["Pt", "9d", 0.5, 0, 0.5], ["O", "6c", 0, 0, 0.2098], ["O", "18h", 0.1638, 0.8362, 0.5458]], "relaxed_in": "r²SCAN", "starting_structure": "a calculated one from the Alexandria database"}, "ground_state": {"method": "r²SCAN", "program": "dft", "energy_above_hull_meV_per_atom": 37, "magnetic_order": "ferromagnetic", "kind_of_order_is_decided_in_this_method": false}, "notes_on_the_results": {"notes": ["The plasma frequency is 0.57 eV in the ab plane and 0.21 along c, with a root mean square of 0.48.", "The resistivity times λ is 100 × 10⁻¹⁶ Ω m² in the ab plane and 406 along c, with a harmonic mean of 134.", "The mean plasma frequency is 0.48 eV for the majority spin and 0.01 eV for the minority spin, which add in squares. In these sums the two spins have 0.54 and 0.00 states per eV and atom. With one relaxation time, the current's spin polarisation is 100%, in favour of the majority spin.", "The remaining notes are on the crystal's structure and ground state.", "The magnetic order is undecided, since the lowest states are too close to rank with confidence.", "The ground state's Fermi level lies about 0.1 eV above a gap of about 1.8 eV, with 1 electron between them for every 13 atoms."]}, "run_times": {"this_property": ["r²SCAN single point with band energies, 5 runs (13 atoms, 8×8×8 k-mesh, spin-polarised): from 20 s (bands at 40 k-points) to 40 s (bands at 320 k-points) on 16 vCPUs (Intel Xeon), summing to 2.6 min.", "BoltzTraP2, band interpolation and Boltzmann transport, 3 runs (13 atoms, 8 bands): from 3 s (40 irreducible k-points) to 3 s (264 irreducible k-points) on 4 vCPUs (AMD EPYC), summing to 9 s.", "Together these used 42 vCPU-minutes."]}}